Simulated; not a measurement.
{"formula": "KNdS2", "space_group": "R-3m", "property": "point defect", "of": {"defect": "K on Nd's site"}, "method": {"name": "HSE06 supercell at one k-point, with the atoms held where r²SCAN+rVV10 left them after a search in PBEsol, and corrected for its size", "program": "VASP 6.6.1, with our DFT code for the band gap and the permittivities, and pydefect 0.10.1 for the correction", "known_error": "This sort of defect wasn't checked systematically, but donors' levels deeper than 0.1 eV were 0.3 eV from measured ones on average, and anion vacancies' 0.5 eV; it binds localised holes less deeply than our study in r²SCAN, by up to 2 eV in the widest gaps."}, "notes": ["Charges from +2 to −2 were calculated, in a supercell of 48 atoms whose images lie 11.3 Å apart. There, at one mean-value k-point, away from Γ, VASP relaxed 15 defect structures with PBEsol, and then, with r²SCAN+rVV10, the best at each charge that the defect held. A relaxation stops, often at its first step in the second functional, once it is predicted to gain under 4 meV more in the first or 8 meV in the second, and that gain is counted. One that runs out of steps may have up to 50 meV left. The size correction (after Kumagai and Oba) uses a static permittivity of 7.2 to 14.5 by axis.", "This K has no valence electron left to give once the defect's charge is −2, so at 0 the further holes are on the host's atoms. Only the nearest neighbours are listed, so longer bonds may be left out.", "The remaining notes are on the crystal's structure and ground state.", "Nd is calculated as trivalent, with its 4f electrons held in the core, so their moment and levels are left out. Its PAW file is pslibrary's, regenerated with an added f projector that was set by agreement with VASP.", "The gap in r²SCAN+rVV10 is usually too narrow, but the 4f levels that are left out, above all Pr's and Tb's, can really lie inside a wide gap, and make the real one narrower still."], "caution": "Some of these results are doubtful; see the notes after them.", "values": {"host_band_gap_eV": 3.13, "stable_charges": null, "transition_levels": [{"charges": "0/-2", "above_valence_band_eV": null, "below_conduction_band_eV": null}]}, "structure": {"cell": {"a": 4.17, "c": 21.857}, "sites": [["K", "3a", 0, 0, 0], ["Nd", "3b", 0, 0, 0.5], ["S", "6c", 0, 0, 0.237]], "relaxed_in": "r²SCAN+rVV10", "starting_structure": "a measured one from the Crystallography Open Database"}, "ground_state": {"method": "r²SCAN+rVV10", "program": "our DFT code", "energy_above_hull_meV_per_atom": 0, "magnetic_order_without_4f_moments": "none"}, "notes_on_the_results": {"notes": ["VASP then ran HSE06 on three of the defect's structures and on the perfect cell, with the atoms held. Those are the states that were stable in r²SCAN or might become so, and the hybrid hasn't tested any other charge. The valence-band top is the perfect cell's highest level, moved by r²SCAN's step from its k-point to the true top, and the gap of 3.1 eV is HSE06's by our DFT code. The 4f electrons of Nd are held in the core, so any band edge, level or trapping that they would bring is left out.", "As the Fermi level rises through the gap, the defect's charge seems to go from 0 to −2. (0/−2) isn't settled: at a charge of −1, the study in r²SCAN, with self-interaction taken out, traps its hole, and the hybrid binds it less than that study does, and by under 0.6 eV if at all, on a structure from that study. Whatever that state's energy, the charges 0 and −2 cross 0.67 eV above the valence-band top and 2.45 eV below the conduction-band bottom. The charge of 0 may not be stable at all, since the state at a charge of −1 may lie lower. No positive state was found to be stable in the gap.", "Counting from the valence-band top, the study from r²SCAN+rVV10's energies, in the same gap, has (0/−1) not settled; (−1/−2) at 0.97 eV. That study's energy at a charge of −1 isn't plain r²SCAN's, whose self-interaction tends to spread a carrier. The trapped hole's energy is taken from its orbital, as calculated in the same structure without that carrier.", "At a charge of −2, it has 6 S at 3.08 Å, where Nd had 6 S at 2.86 Å. At a charge of 0, it has 6 S at 2.84 to 3.11 Å, where Nd had 6 S at 2.86 Å, and lies 0.5 Å off the site, and 2 S atoms have moved 0.9 Å off their sites, and two S have formed a bond of 2.16 Å.", "With self-interaction taken out, the study in r²SCAN traps a hole 0.97 eV from the valence-band top, at a charge of −1. Methods can differ by half an eV or more on such a carrier, even on one structure.", "These further numbers aren't settled. A state at a charge of −1 isn't counted, since a carrier is bound less than in r²SCAN with its self-interaction taken out. If it is counted, then by HSE06's own states, at 0, −1 and −2, the metastable (−1/−2) lies 0.52 eV above the valence-band top. The energy of so spread a hole depends on the cell. At its one k-point, the perfect crystal's highest filled level lies 0.17 eV below the valence-band top, and the hole gains up to 0.10 eV by exchange with itself.", "HSE06 often makes so wide a gap too narrow, by a few tenths of an eV or, in the widest, by over 2 eV, so levels may lie further from one edge or both than is given, and one just inside the true gap may be missed.", "The remaining notes are on the crystal's structure and ground state.", "Learned potentials relaxed some other structures of this formula and put them higher, and DFT didn't calculate them, so one may still be lower."]}, "run_times": {"this_property": ["Our DFT code, r²SCAN single point, 2 runs (4 atoms): 9 s (108 k-points) and 13 s (392 k-points) on 4 vCPUs (Intel Xeon).", "Our DFT code, r²SCAN single point with band energies, 3 runs (4 atoms): from 6 s (108 k-points, bands at 8 k-points) to 12 s (196 k-points, bands at 4 k-points) on 4 vCPUs (Intel Xeon), summing to 28 s.", "Our DFT code, HSE06 single point (4 atoms, 108 k-points): 22 s on 16 vCPUs (Intel Xeon).", "Our DFT code, r²SCAN DFPT Γ-point phonons, permittivity and Born charges with their ground state (4 atoms, 108 k-points, 144-point k-mesh for the field's response in a reduced basis, 400-point k-mesh for the sum of the electric susceptibility): 4.4 min on 4 vCPUs (Intel Xeon).", "pydefect, finite-size charge corrections, 21 runs: 2 to 5 s each on 4 vCPUs, summing to 58 s.", "Its runs, timed or not, include those on the perfect crystal, and the semilocal search for the defect's structures."]}}